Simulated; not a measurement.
{"formula": "Nb12VSn3", "space_group": "Pmmm", "property": "relaxed structure and formation energy", "method": {"name": "r²SCAN", "program": "dft", "known_error": "On magnetic metals in our tests, it missed measured formation enthalpies by 0.08 eV per atom and volumes by 2% on average. Its competing phases and elements may have used any of our builds. Put on one zero, their energies agreed within 0.13 meV per atom in nine of ten, but about one magnetic run in fifty ended in another state."}, "notes": ["A learned potential took the relaxation's first steps, and DFT finished it. No distortion of lower symmetry was looked for, except any that an order of spins or orbitals brings, so the crystal may be unstable against one.", "The values with spin–orbit coupling rest on a further run, with no atom moved and the spins started along c. All the others leave it out.", "The hull is built from a list of measured and predicted phases of these elements, in the same method. Most of those were relaxed by a learned potential and then loosely by DFT, which in a few left the potential's cell as it was.", "In our tests the cohesive energies of 22 transition metals missed by 0.4 eV per atom on average, and a compound carries its elements' errors in proportion.", "The states at the Fermi level are averaged over about 0.1 eV.", "A label such as Nb1 counts that element's sites, in the structure's order.", "The formation energy is relative to bcc Nb, bcc V and grey Sn.", "Our list of phases has no other structure of this formula, so none was compared.", "r²SCAN puts grey tin, the reference for Sn, about 0.1 eV per atom too far below white tin, the metal (against the real difference in Mehl et al., arXiv:2010.07168). So a metal's formation energy can be about 0.1 eV too high for each Sn atom, as our fit to measured intermetallics also finds, with a wide scatter. That changes its energy above the hull only where elemental Sn is a competing phase.", "r²SCAN can give a metal moments that are too large, or that the real one lacks, and can choose the wrong order."], "structure": {"cell": {"a": 5.261, "b": 5.28, "c": 10.53}, "sites": [["Nb", "2i", 0.2605, 0, 0], ["Nb", "2j", 0.2486, 0, 0.5], ["Nb", "2r", 0, 0.5, 0.1178], ["Nb", "2r", 0, 0.5, 0.3717], ["Nb", "4v", 0.5, 0.258, 0.2421], ["V", "1f", 0.5, 0.5, 0], ["Sn", "1h", 0.5, 0.5, 0.5], ["Sn", "2q", 0, 0, 0.2495]], "relaxed_in": "r²SCAN", "before_relaxation": {"source": "a calculated one from the Alexandria database", "space_group": "Pmmm", "cell": {"a": 5.293, "b": 5.31, "c": 10.567}, "sites": [["Nb", "2i", 0.2588, 0, 0], ["Nb", "2j", 0.2489, 0, 0.5], ["Nb", "2r", 0, 0.5, 0.1191], ["Nb", "2r", 0, 0.5, 0.3721], ["Nb", "4v", 0.5, 0.2567, 0.2411], ["V", "1f", 0.5, 0.5, 0], ["Sn", "1h", 0.5, 0.5, 0.5], ["Sn", "2q", 0, 0, 0.2499]]}}, "values": {"formation_energy_eV_per_atom": -0.183, "energy_above_hull_meV_per_atom": 0, "cohesive_energy_eV_per_atom": 5.91, "band_gap_eV": 0.0, "states_at_fermi_level_per_eV_per_atom": 0.98, "unenhanced_sommerfeld_coefficient_mJ_per_K2_per_mol_of_atoms": 2.31, "density_g_per_cm3": 8.64, "volume_Å3_per_atom": 18.28, "magnetic_order": "ferrimagnetic", "kind_of_order_is_decided_in_this_method": true, "net_moment_μB_per_formula_unit": 0.17, "formation_energy_with_spin_orbit_eV_per_atom": -0.184, "band_gap_with_spin_orbit_eV": 0.0, "states_at_fermi_level_with_spin_orbit_per_eV_per_atom": 0.98, "dimensions_of_bonding": 3, "is_polar": false, "nearest_neighbours_Å": {"Nb–Nb": 2.48, "Nb–V": 2.85, "Nb–Sn": 2.94}, "neighbours": {"Nb1 and Nb3": "10 Nb (2 at 2.48 to 2.74 and 8 at 3.15 to 3.22 Å), 2 V at 2.91 to 2.93 Å and 2 Sn at 2.96 to 2.98 Å", "Nb2 and Nb4": "10 Nb (2 at 2.62 to 2.70 and 8 at 3.23 to 3.31 Å) and 4 Sn at 2.94 to 2.96 Å", "Nb5": "10 Nb (2 at 2.55 to 2.72 and 8 at 3.15 to 3.31 Å), 1 V at 2.85 Å and 3 Sn (2 at 2.96 and 1 at 3.00 Å)", "V": "12 Nb (4 at 2.85, 4 at 2.91 and 4 at 2.93 Å) [distorted icosahedron]", "Sn1 and Sn2": "12 Nb at 2.94 to 3.00 Å [icosahedron]"}, "lowest_mixture_of_other_formulas": [{"formula": "Nb3Sn", "space_group": "Pm-3n", "share_of_atoms": 0.75, "formation_energy_eV_per_atom": -0.226, "structure_is_from": "the Materials Project"}, {"formula": "Nb", "share_of_atoms": 0.156}, {"formula": "NbV2", "space_group": "P6_3/mmc", "share_of_atoms": 0.094, "formation_energy_eV_per_atom": -0.063, "structure_is_by_analogy": true}], "energy_above_that_mixture_meV_per_atom": -7}, "notes_on_the_results": {"notes": ["The relaxed crystal is itself among the listed phases, one from Alexandria."]}, "run_times": {"relaxation_and_ground_state": ["The learned potential PET-OMat, first guess at the structure, which DFT may not use (16 atoms): 9 s on 4 vCPUs (AMD EPYC).", "r²SCAN single point, 2 runs (16 atoms): 19 s (144 k-points, light settings) and 27 s (36 k-points, spin-polarised) on 4 vCPUs (AMD EPYC).", "r²SCAN single point, 9 runs (spin-polarised): from 12 s (16 atoms, 144 k-points, light settings) to 98 s (32 atoms, 160 k-points) on 16 vCPUs (AMD EPYC), summing to 6.0 min.", "r²SCAN relaxation (16 atoms, 144 k-points, spin-polarised, 5 steps): 50 s on 16 vCPUs (AMD EPYC).", "r²SCAN single point, 5 runs (spin-polarised, light settings): from 74 s (32 atoms, 75 k-points) to 4.0 min (64 atoms, 36 k-points) on 16 vCPUs, summing to 9.8 min.", "r²SCAN single point with band energies (16 atoms, 320 k-points, bands at 162 k-points, spin-polarised): 56 s on 16 vCPUs (AMD EPYC).", "r²SCAN single point with density of states (16 atoms, 64 k-points, 512-point k-mesh for the density of states, spin-polarised): 33 s on 16 vCPUs (AMD EPYC).", "r²SCAN+SOC single point with density of states (16 atoms, 64 k-points, 512-point k-mesh for the density of states): 99 s on 16 vCPUs (AMD EPYC).", "Together these used 5.3 vCPU-hours."]}}